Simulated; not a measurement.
{"formula": "TiV14Cr", "space_group": "Cmmm", "property": "magnetocrystalline anisotropy and orbital moments", "method": {"name": "r²SCAN with spin–orbit coupling, in the projected form, by second variation, summed by tetrahedra, without the spins' canting", "program": "dft", "known_error": "On 20 ferromagnetic metals in our tests, given their measured structures and orders, it had the measured easy direction for 16 and the anisotropy constant within a factor of two for 10, but another order can reverse its sign. r²SCAN has no unique form for spins that can tilt. On 60 random magnets with small cells, in the DFT code but with smearing, older PAW data and coarser k-meshes, the spin–orbit part in its multicollinear form, which we trust less, differed from the projected form's by a median of 21%, and had the other sign for 6."}, "notes": ["The anisotropy is for 0 K, and includes the dipolar energy. We haven't tested the orbital moments against measurements.", "The remaining notes are on the crystal's structure and ground state.", "r²SCAN can give a metal moments that are too large, or that the real one lacks, and can choose the wrong order."], "caution": "Some of these results are doubtful; see the notes after them.", "structure": {"cell": {"a": 6.015, "b": 8.464, "c": 8.496}, "sites": [["Ti", "2a", 0, 0, 0], ["V", "2c", 0.5, 0, 0.5], ["V", "2d", 0, 0, 0.5], ["V", "4e", 0.25, 0.25, 0], ["V", "4f", 0.25, 0.25, 0.5], ["V", "8n", 0, 0.2475, 0.2535], ["V", "8o", 0.2581, 0, 0.2576], ["Cr", "2b", 0.5, 0, 0]], "relaxed_in": "r²SCAN", "starting_structure": "a calculated one from the Alexandria database"}, "values": {"anisotropy_constant_MJ_per_m3": 0.015, "anisotropy_energy_meV_per_magnetic_atom": 0.005, "easy_axis": "c", "hard_axis": "b", "direction_is_clear_of_the_k_point_error": true, "spin_magnetisation_T": 0.13, "orbital_moments_μB": {"spins along c": {"Ti": -0.011, "V2": -0.012, "V3": -0.017, "V4": -0.005, "V5": -0.003, "V6": -0.004, "Cr": -0.012}, "spins along a": {"Ti": -0.012, "V2": -0.013, "V3": -0.018, "V4": -0.005, "V5": -0.003, "V6": -0.005, "Cr": -0.015}}}, "ground_state": {"method": "r²SCAN", "program": "dft", "energy_above_hull_meV_per_atom": null, "magnetic_order": "ferrimagnetic"}, "notes_on_the_results": {"notes": ["In the calculated order, spins are opposed in all of the Cr–V3 pairs at 2.60 Å and in none of the V3–V3 pairs at 3.01 Å. An element's sites are numbered as they come in the structure. The real crystal's pattern can be another.", "Spin–orbit coupling is added to the collinear state by second variation. In r²SCAN the spin moments within atomic spheres are Ti 0.50, V2 0.75, V3 1.17, V4 −0.26, V5 −0.19, V6 0.32, Cr −1.94 μB. The magnetic atoms are taken to be those of V2, V3 and Cr.", "The easiest direction is c. Spins along a cost 0.0050 meV per magnetic atom more, and along b, the hardest, 0.0053. The barrier between the first two is K = 0.0148 MJ/m³, to within about 0.0019 from the k-points and how they are summed.", "In meV per magnetic atom, the energy along a less that along c is made of −0.0002 from spin–orbit coupling in second variation with smearing, +0.0013 from removing the smearing and +0.0039 from the dipolar fields between the atoms (without a sample's shape). Half the change in each element's spin–orbit energy is Ti +0.0023, V −0.0040, Cr +0.0014. That splits what two elements cause together equally between them, and would add up to the first part if second order were exact. The shares leave out what removing the smearing adds, so they are at best a rough guide to which element causes the anisotropy.", "Orbital moments are means over a site's atoms, projected on orthogonalised (Löwdin) atomic orbitals, in second variation, and positive where parallel to the atom's spin.", "The anisotropy field 2|K|/M would be 0.297 T and the hardness 1.09, but no field, magnetic hardness or energy product is given as a value where μ₀M is under 0.2 T.", "The elements' parts nearly cancel, so second variation may be far off a self-consistent result.", "The dipolar part is summed over the spin density of the run without spin–orbit coupling. It leaves out each atom's field on itself, taking an atom to be all the points that lie nearest to it.", "In its projected form, r²SCAN sees the spin density only along the direction that is being tested, so a tilt of the spins away from that direction has no exchange field. Symmetry lets the spins cant when they lie along some of these directions. The projected form leaves out the energy of that canting, which can exceed the whole anisotropy, and reverse its sign.", "The finest k-mesh has 1,960 points. The directions' energies are summed on it by tetrahedra, which have no smearing but converge more slowly with the k-mesh. The density, the spin and orbital moments and the elements' shares have a Gaussian smearing of 0.1 eV. The PAW data and the cutoff, of 528 eV, are the defaults of the DFT code.", "The remaining notes are on the crystal's structure and ground state.", "The energy above the hull isn't given."]}, "run_times": {"this_property": ["r²SCAN single point (16 atoms, 245 k-points, spin-polarised): 65 s on 8 vCPUs (Intel Xeon).", "NumPy and SciPy, dipolar sum over the spin density: 9 s on 8 vCPUs (Intel Xeon).", "r²SCAN single point with force-theorem magnetic anisotropy, continued from the converged state (16 atoms, 245 k-points, 1,960-point k-mesh for the non-self-consistent bands, spin-polarised): 13 min on 8 vCPUs (Intel Xeon).", "Together these used 1.9 vCPU-hours."]}}